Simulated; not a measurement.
{"series": "Loss of X from SX as a radical, in the gas", "what_changes": "the ligand X", "about": "These values are gathered from the members' own records, and the series may have further members that aren't given here. A pair of members is compared in the methods that have both. The methods disagree on it if two put it in opposite orders, each by more than any stated margin, and it's otherwise too close to tell if one is within that margin. Signs are counted likewise. A percentage is null where the mean size is within the margin. Agreement between methods doesn't show that they're right.", "quantities": [{"quantity": "the reaction's enthalpy at 298 K, in kJ/mol", "methods_and_checks": ["Single points, in Gaussian bases, on PBE0-D3(BJ) structures, with shared vibrational and spin–orbit terms. CCSD(T) is in a triple-zeta basis, with MP2's correction to quadruple zeta. A member may never have been made. The check that follows covers only the members that are marked as within it. On 36 measured main-group bond enthalpies (nearly all to H, halogens or alkyls, and none of them to Ga or In), ωB97M-V is off by a mean of 10 kJ/mol (3.1%), and passes the marks that were set beforehand."], "members": [{"member": "SH (X = H)", "ωB97M-V": 359.1, "PBE0-D3(BJ)": 351.5, "r²SCAN-D4": 359.3, "ωB97M(2)": 352.2, "CCSD(T)": 348.8}, {"member": "SMe (X = Me)", "ωB97M-V": 313.1, "PBE0-D3(BJ)": 312.2, "r²SCAN-D4": 300.8, "ωB97M(2)": 306.0, "CCSD(T)": 294.3}, {"member": "SEt (X = Et)", "ωB97M-V": 306.9, "PBE0-D3(BJ)": 304.1, "r²SCAN-D4": 293.7, "ωB97M(2)": 302.2, "CCSD(T)": 291.9}, {"member": "SF (X = F)", "ωB97M-V": 361.6, "PBE0-D3(BJ)": 350.9, "r²SCAN-D4": 358.6, "ωB97M(2)": 349.2, "CCSD(T)": 339.5}, {"member": "SCl (X = Cl)", "ωB97M-V": 292.0, "PBE0-D3(BJ)": 295.1, "r²SCAN-D4": 298.2, "ωB97M(2)": 277.5, "CCSD(T)": 267.8}, {"member": "SBr (X = Br)", "ωB97M-V": 241.3, "PBE0-D3(BJ)": 255.0, "r²SCAN-D4": 259.4, "ωB97M(2)": 238.1, "CCSD(T)": 229.8}, {"member": "SI (X = I)", "note": "SI has a degenerate ground state, whose spin–orbit lowering (about 9 kJ/mol to first order) is treated only roughly, and may be missed in part or wholly. Every method shares that error.", "ωB97M-V": 210.6, "PBE0-D3(BJ)": 228.6, "r²SCAN-D4": 231.4, "ωB97M(2)": 210.4, "CCSD(T)": 204.6}, {"member": "S(NMe2) (X = NMe2, dimethylamido)", "ωB97M-V": 321.0, "PBE0-D3(BJ)": 317.3, "r²SCAN-D4": 309.4, "ωB97M(2)": 316.9, "CCSD(T)": 304.3}, {"member": "S(OH) (X = OH, hydroxo)", "ωB97M-V": 328.9, "PBE0-D3(BJ)": 322.8, "r²SCAN-D4": 322.9, "ωB97M(2)": 321.5, "CCSD(T)": 309.2}], "agreement": {"margin": 4.0, "all methods": {"on_each_member's_sign": {"agree": 9, "disagree": 0}, "on_each_pair's_order": {"agree": 32, "disagree": 1, "too_close_to_tell": 3}}, "PBE0-D3(BJ) against ωB97M-V": {"on_each_member's_sign": {"agree": 9, "disagree": 0}, "on_each_pair's_order": {"agree": 35, "disagree": 0, "too_close_to_tell": 1}, "mean_difference": 0.333, "mean_absolute_difference_as_percent_of_the_mean_size": 2.4, "mean_absolute_difference_in_changes_between_members_as_percent_of_their_mean_size": 19.1}, "r²SCAN-D4 against ωB97M-V": {"on_each_member's_sign": {"agree": 9, "disagree": 0}, "on_each_pair's_order": {"agree": 33, "disagree": 1, "too_close_to_tell": 2}, "mean_difference": -0.0889, "mean_absolute_difference_as_percent_of_the_mean_size": 3.3, "mean_absolute_difference_in_changes_between_members_as_percent_of_their_mean_size": 25.7}, "ωB97M(2) against ωB97M-V": {"on_each_member's_sign": {"agree": 9, "disagree": 0}, "on_each_pair's_order": {"agree": 34, "disagree": 0, "too_close_to_tell": 2}, "mean_difference": -6.72, "mean_absolute_difference_as_percent_of_the_mean_size": 2.2, "mean_absolute_difference_in_changes_between_members_as_percent_of_their_mean_size": 9.0}, "CCSD(T) against ωB97M-V": {"on_each_member's_sign": {"agree": 9, "disagree": 0}, "on_each_pair's_order": {"agree": 34, "disagree": 0, "too_close_to_tell": 2}, "mean_difference": -16.0, "mean_absolute_difference_as_percent_of_the_mean_size": 5.3, "mean_absolute_difference_in_changes_between_members_as_percent_of_their_mean_size": 12.3}}}, {"quantity": "the length of the bond that breaks, in Å", "methods_and_checks": ["Relaxed in PBE0-D3(BJ), in the DFT code. On 33 measured gas-phase bond lengths, PBE0-D3(BJ) is off by a mean of 0.009 Å (0.5%), and passes the marks that were set beforehand."], "members": [{"member": "SH (X = H)", "PBE0-D3(BJ)": 1.345}, {"member": "SMe (X = Me)", "PBE0-D3(BJ)": 1.782}, {"member": "SEt (X = Et)", "PBE0-D3(BJ)": 1.788}, {"member": "SF (X = F)", "PBE0-D3(BJ)": 1.596}, {"member": "SCl (X = Cl)", "PBE0-D3(BJ)": 1.97}, {"member": "SBr (X = Br)", "PBE0-D3(BJ)": 2.119}, {"member": "SI (X = I)", "PBE0-D3(BJ)": 2.298}, {"member": "S(NMe2) (X = NMe2, dimethylamido)", "PBE0-D3(BJ)": 1.632}, {"member": "S(OH) (X = OH, hydroxo)", "PBE0-D3(BJ)": 1.626}]}]}